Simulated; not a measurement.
{"formula": "BaYMg2", "space_group": "P4/mmm", "property": "magnetic ground state among collinear orders", "method": {"name": "r²SCAN", "program": "dft", "known_error": "On metals with no moment on V to Ni or in an f shell in our tests, it told rightly whether a magnet has a net moment or is an antiferromagnet in 4 of 7, gave moments to 7 of 18 that have no magnetic order, and made weak magnets' moments several times too large. Its competing phases and elements may have used any of our builds. Put on one zero, their energies agreed within 0.13 meV per atom in nine of ten, but about one magnetic run in fifty ended in another state."}, "notes": ["The moments are spins alone, and a site's is that within a sphere whose radius is about 0.4 of its atom's shortest bond."], "caution": "Some of these results are doubtful; see the notes after them.", "structure": {"cell": {"a": 3.996, "c": 8.478}, "sites": [["Ba", "1a", 0, 0, 0], ["Y", "1b", 0, 0, 0.5], ["Mg", "2h", 0.5, 0.5, 0.2976]], "relaxed_in": "r²SCAN", "starting_structure": "a calculated one from the Alexandria database"}, "values": {"magnetic_order": "ferromagnetic", "kind_of_order_is_decided_in_this_method": false, "net_moment_μB_per_formula_unit": 0.28, "magnetisation_T": 0.024, "site_moments_μB": {"Y": 0.14}, "spin_polarisation_at_fermi_level_percent": -12, "list_of_orders": [{"order": "parallel spins", "energy_meV_per_magnetic_atom": 0}, {"order": "no moments", "energy_meV_per_magnetic_atom": 22}]}, "ground_state": {"method": "r²SCAN", "program": "dft", "energy_above_hull_meV_per_atom": 44}, "notes_on_the_results": {"notes": ["By their coarse meshes of k-points, the list's energies can be several meV off.", "The polarisation is averaged over about 0.1 eV, and is negative since it favours the minority spin.", "The magnetic order is undecided, since a rougher run with opposed spins, which are slight within the atomic spheres, ended near or below parallel spins and wasn't followed up. The values are for the lowest of the other states. DFT often gives a metal weak moments that the real one lacks, so this one's may not be real.", "No state is clearly lower than this one, of those found from eight collinear starts. The list's distances and energies, per Y, are from rougher runs with fewer k-points, on the structure relaxed from parallel spins. With the two compared states relaxed and with the full k-points, the best other state lies 15.6 meV per Y higher. One rougher run, whose opposed spins are slight within the atomic spheres, ended 3.8 meV per Y above parallel spins, and isn't counted among the other states. So parallel spins may lead by less or not at all."]}}